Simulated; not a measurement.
{"formula": "ScSbSe3", "space_group": "R3m", "property": "point defect", "of": {"defect": "Sb on Se's site", "site": ["Se", "3a", 0, 0, 0.8157]}, "method": {"name": "DD-RSH-CAM supercell at one k-point, with the atoms held where r²SCAN+rVV10 left them after a search in PBEsol, and corrected for its size", "program": "VASP 6.6.1, with our DFT code for the band gap and the permittivities, and pydefect 0.10.1 for the correction"}, "notes": ["Only the nearest neighbours are listed, so longer bonds may be left out.", "A shallow level's depth isn't the hybrid's own, since the model takes its mass and permittivity from the study in r²SCAN.", "The remaining notes are on the crystal's structure and ground state.", "Without spin–orbit coupling, a narrow gap in r²SCAN+rVV10 of a compound of Sb, Te, Hg or Tl can be too wide as well as too narrow.", "With spin–orbit coupling a gap in r²SCAN+rVV10 is usually too narrow, so it needn't be nearer the real one than the gap without."], "caution": "Some of these results are doubtful; see the notes after them.", "structure": {"cell": {"a": 3.935, "c": 28.501}, "sites": [["Sc", "3a", 0, 0, 0], ["Sb", "3a", 0, 0, 0.2031], ["Se", "3a", 0, 0, 0.38], ["Se", "3a", 0, 0, 0.6077], ["Se", "3a", 0, 0, 0.8157]], "relaxed_in": "r²SCAN+rVV10", "starting_structure": "a calculated one, made by putting other elements into a structure from the Materials Project or the Crystallography Open Database and relaxing it with the learned potential PET-OMat"}, "values": {"host_band_gap_eV": 1.26, "stable_charges": [0, -1], "transition_levels": [{"charges": "0/-1", "above_valence_band_eV": 0.01, "below_conduction_band_eV": 1.25, "kind": "shallow acceptor"}]}, "ground_state": {"method": "r²SCAN+rVV10", "program": "our DFT code", "energy_above_hull_meV_per_atom": 41, "magnetic_order": "none"}, "notes_on_the_results": {"notes": ["Charges from +1 to −1 were calculated, in a supercell of 50 atoms whose images lie 10.4 Å apart. There, at one mean-value k-point, away from Γ, VASP relaxed ten defect structures with PBEsol, and then, with r²SCAN+rVV10, the best at each charge that the defect held. A relaxation stops, often at its first step in the second functional, once it is predicted to gain under 4 meV more in the first or 8 meV in the second, and that gain is counted. One that runs out of steps may have up to 50 meV left. The size correction (after Kumagai and Oba) uses a static permittivity of 12 to 53 by axis. Of three sites it is on the one that is lowest at a charge of −1, by 0.98 and 2.05 eV in PBEsol. Its other charges were started only there, and on another site its levels may differ.", "VASP then ran DD-RSH-CAM on two of the defect's structures and on the perfect cell, with the atoms held. Those are the states that were stable in r²SCAN or might become so, and the hybrid hasn't tested any other charge. The valence-band top is the perfect cell's highest level, moved by r²SCAN's step from its k-point to the true top, and the gap of 1.3 eV is DD-RSH-CAM's by our DFT code. These values leave out spin–orbit coupling, which narrows the ground state's gap by 0.26 eV. DD-RSH-CAM's share of exact exchange falls from 100% at short range to 8% at long range, which is the inverse of the crystal's electronic permittivity, and is half way between at 0.4 Å.", "As the Fermi level rises through the gap, the defect's charge goes from 0 to −1. (0/−1) is shallow: no deeper state of its hole was found, and a hydrogen-like model with a calculated band mass of 0.77 free-electron masses binds it by roughly 0.01 eV. No positive state was found to be stable in the gap.", "Counting from the valence-band top, the study from r²SCAN+rVV10's energies, in HSE06's gap of 1.2 eV, has (0/−1) shallow, about 0.01 eV from the valence-band top by a hydrogen-like model.", "At a charge of −1, it has 3 Sb at 2.87 to 2.91 Å and 3 Se at 3.35 to 3.39 Å, where Se had 3 Sb at 2.75 Å, and lies 0.4 Å off the site.", "In DD-RSH-CAM some of the charge is in a band at a charge of 0, so that state is left out.", "These further numbers aren't settled. A state at a charge of 0 isn't counted, since some of the charge is in a band. If it is counted, then by DD-RSH-CAM's own states, at 0 and −1, (0/−1) lies 0.13 eV above the valence-band top. The energy of so spread a hole depends on the cell. At its one k-point, the perfect crystal's highest filled level lies 0.26 eV below the valence-band top, and the hole gains up to 0.14 eV by exchange with itself.", "The remaining notes are on the crystal's structure and ground state.", "Another structure of this formula, one from Alexandria in space group P2_1/m, lies 14 meV per atom below the crystal."], "on_the_method": {"known_error": "This sort of defect wasn't checked systematically, but donors' levels deeper than 0.1 eV were 0.4 eV from measured ones on average, and anion vacancies' 0.2 eV."}}, "run_times": {"this_property": ["Our DFT code, r²SCAN DFPT permittivity and Born charges with their ground state (5 atoms, 242 k-points, further k-points of its own for the field's response): 21 s on 16 vCPUs (AMD EPYC).", "Our DFT code, RPA@r²SCAN dielectric matrix at one q-point with its ground state (5 atoms, 4 k-points, 1,144 empty bands, 150 eV screening cutoff): 9 s on 16 vCPUs (AMD EPYC).", "Our DFT code, DD-RSH-CAM single point (5 atoms, 121 k-points): 31 s on 16 vCPUs (AMD EPYC).", "Our DFT code, DD-RSH-CAM's screened stand-in single point with band energies (5 atoms, 121 k-points, bands at 3 k-points): 67 s on 16 vCPUs (AMD EPYC).", "Our DFT code, r²SCAN single point, 2 runs (5 atoms): 6 s (100 k-points) and 7 s (392 k-points) on 4 vCPUs (AMD EPYC).", "Our DFT code, r²SCAN single point with band energies, 4 runs (5 atoms, 100 k-points): from 7 s (bands at 60 k-points) to 9 s (bands at 19 k-points) on 4 vCPUs (AMD EPYC), summing to 31 s.", "Our DFT code, HSE06 single point with band energies (5 atoms, 121 k-points, bands at 3 k-points): 56 s on 16 vCPUs (AMD EPYC).", "Our DFT code, r²SCAN single point with band energies (5 atoms, 169 k-points, bands at 4 k-points): 7 s on 4 vCPUs (AMD EPYC).", "Our DFT code, r²SCAN DFPT Γ-point phonons, permittivity and Born charges with their ground state (5 atoms, 242 k-points, further k-points of its own for the field's response): 38 s on 16 vCPUs (AMD EPYC).", "pydefect, finite-size charge corrections, 10 runs: 2 to 3 s each on 4 vCPUs, summing to 23 s.", "Its runs, timed or not, include those on the perfect crystal, and the semilocal search for the defect's structures."]}}